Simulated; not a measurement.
{"series": "A molecule breaks one of a surface atom's bonds (the etchant: H₂O; the surface: Si₀.₅Ge₀.₅(100)-(2×1), with one H on each dimer atom; the site: 2; the bond: to *GeH (a dimer bond); the atom's end groups: (OH); the atom's bonds to the solid: 3)", "what_changes": "the proton's relay", "about": "These values are gathered from the members' own records, and the series may have further members that aren't given here. A pair of members is compared in the methods that have both. The methods disagree on it if two put it in opposite orders, each by more than any stated margin, and it's otherwise too close to tell if one is within that margin. Signs are counted likewise. A percentage is null where the mean size is within the margin. Agreement between methods doesn't show that they're right.", "quantities": [{"quantity": "the barrier from the lowest earlier minimum on the surface to the saddle, in eV", "methods_and_checks": ["Plane-wave PAW DFT on slabs in VASP 6.6.1, with no zero-point terms. A learned potential proposed the structures, r²SCAN+rVV10 converged them, and any other method is a single point on those. Where 17 saddles from the same search were set against experiments, mostly for small molecules on silicon and metals, r²SCAN+rVV10's energy from the gas was off by 0.38 eV on average (70% of their mean size), and too low in 16. Against seven measured activation energies of eliminations from silanes, halodisilanes and germanes in the gas, r²SCAN+rVV10 with zero-point terms was off by 0.18 eV on average (8%), and missed our mark on the changes between like reactions (0.28 eV off, or about 100% of their mean size). On those molecules ωB97M-V (7%) and CCSD(T) (5%) met our marks. The highest step of one atom's removal didn't predict the measured activation energies of eight whole etches of Si and SiO₂, and missed our mark. Three of those, all by halogens or their atoms, had a stage for which no path to a stable product was found, and the other five were off by 0.8 eV on average (about 80%). These checks, and any counts of repeated searches, are from calculations in our DFT code, another code. The quickest 26 of 28 steps that were searched afresh in both codes had the same sort of outcome, though in one a search found only a part of the path. Their r²SCAN+rVV10 barriers and other energies differed by a mean 0.018 eV (under 2%), and by at most 0.05 eV but for two reaction energies (0.13 and 0.28 eV), whose searches probably found different products. The other 2 weren't compared. RPBE has no dispersion term, so can put a state that dispersion binds, as it does a large adsorbed molecule, far too high. The methods' agreement is therefore also counted without it. A value “on a cluster” is a hybrid's on the slab, corrected to the named method on a cluster that is cut from it, and so isn't independent of that hybrid's."], "members": [{"member": "H₂O", "note": "Its own record lists a doubt. Its saddle is very loose, or another motion's.", "r²SCAN+rVV10": 0.95, "HSE06-D3(BJ)": 1.03, "rev-vdW-DF2": 0.91, "RPBE": 1.39, "ωB97M-V on a cluster": 1.0}, {"member": "none", "note": "Its own record lists a doubt.", "r²SCAN+rVV10": 1.23, "HSE06-D3(BJ)": 1.28, "rev-vdW-DF2": 1.16, "RPBE": 1.41, "ωB97M-V on a cluster": 1.25}], "agreement": {"margin": 0.03, "all methods but RPBE and ωB97M-V on a cluster": {"on_each_member's_sign": {"agree": 2, "disagree": 0}, "on_each_pair's_order": {"agree": 1, "disagree": 0}}, "all methods": {"on_each_member's_sign": {"agree": 2, "disagree": 0}, "on_each_pair's_order": {"agree": 0, "disagree": 0, "too_close_to_tell": 1}}, "HSE06-D3(BJ) against r²SCAN+rVV10": {"on_each_member's_sign": {"agree": 2, "disagree": 0}, "on_each_pair's_order": {"agree": 1, "disagree": 0}, "mean_difference": 0.065, "mean_absolute_difference_as_percent_of_the_mean_size": 6.0, "mean_absolute_difference_in_changes_between_members_as_percent_of_their_mean_size": 10.7}, "rev-vdW-DF2 against r²SCAN+rVV10": {"on_each_member's_sign": {"agree": 2, "disagree": 0}, "on_each_pair's_order": {"agree": 1, "disagree": 0}, "mean_difference": -0.055, "mean_absolute_difference_as_percent_of_the_mean_size": 5.0, "mean_absolute_difference_in_changes_between_members_as_percent_of_their_mean_size": 10.7}, "RPBE against r²SCAN+rVV10": {"on_each_member's_sign": {"agree": 2, "disagree": 0}, "on_each_pair's_order": {"agree": 0, "disagree": 0, "too_close_to_tell": 1}, "mean_difference": 0.31, "mean_absolute_difference_as_percent_of_the_mean_size": 28.4, "mean_absolute_difference_in_changes_between_members_as_percent_of_their_mean_size": 92.9}, "ωB97M-V on a cluster against r²SCAN+rVV10": {"on_each_member's_sign": {"agree": 2, "disagree": 0}, "on_each_pair's_order": {"agree": 1, "disagree": 0}, "mean_difference": 0.035, "mean_absolute_difference_as_percent_of_the_mean_size": 3.2, "mean_absolute_difference_in_changes_between_members_as_percent_of_their_mean_size": 10.7}}}, {"quantity": "the largest rise on the whole way from the reactants to the products, any desorption included, in eV", "methods_and_checks": ["Plane-wave PAW DFT on slabs in VASP 6.6.1, with no zero-point terms. A learned potential proposed the structures, r²SCAN+rVV10 converged them, and any other method is a single point on those. Where 17 saddles from the same search were set against experiments, mostly for small molecules on silicon and metals, r²SCAN+rVV10's energy from the gas was off by 0.38 eV on average (70% of their mean size), and too low in 16. Against seven measured activation energies of eliminations from silanes, halodisilanes and germanes in the gas, r²SCAN+rVV10 with zero-point terms was off by 0.18 eV on average (8%), and missed our mark on the changes between like reactions (0.28 eV off, or about 100% of their mean size). On those molecules ωB97M-V (7%) and CCSD(T) (5%) met our marks. The highest step of one atom's removal didn't predict the measured activation energies of eight whole etches of Si and SiO₂, and missed our mark. Three of those, all by halogens or their atoms, had a stage for which no path to a stable product was found, and the other five were off by 0.8 eV on average (about 80%). These checks, and any counts of repeated searches, are from calculations in our DFT code, another code. The quickest 26 of 28 steps that were searched afresh in both codes had the same sort of outcome, though in one a search found only a part of the path. Their r²SCAN+rVV10 barriers and other energies differed by a mean 0.018 eV (under 2%), and by at most 0.05 eV but for two reaction energies (0.13 and 0.28 eV), whose searches probably found different products. The other 2 weren't compared. RPBE has no dispersion term, so can put a state that dispersion binds, as it does a large adsorbed molecule, far too high. The methods' agreement is therefore also counted without it. A value “on a cluster” is a hybrid's on the slab, corrected to the named method on a cluster that is cut from it, and so isn't independent of that hybrid's."], "members": [{"member": "H₂O", "note": "Its own record lists a doubt. Its saddle is very loose, or another motion's.", "r²SCAN+rVV10": 0.95, "HSE06-D3(BJ)": 1.03, "rev-vdW-DF2": 0.91, "RPBE": 1.39, "ωB97M-V on a cluster": 1.0}, {"member": "none", "note": "Its own record lists a doubt.", "r²SCAN+rVV10": 1.23, "HSE06-D3(BJ)": 1.28, "rev-vdW-DF2": 1.16, "RPBE": 1.41, "ωB97M-V on a cluster": 1.25}], "agreement": {"margin": 0.03, "all methods but RPBE and ωB97M-V on a cluster": {"on_each_member's_sign": {"agree": 2, "disagree": 0}, "on_each_pair's_order": {"agree": 1, "disagree": 0}}, "all methods": {"on_each_member's_sign": {"agree": 2, "disagree": 0}, "on_each_pair's_order": {"agree": 0, "disagree": 0, "too_close_to_tell": 1}}, "HSE06-D3(BJ) against r²SCAN+rVV10": {"on_each_member's_sign": {"agree": 2, "disagree": 0}, "on_each_pair's_order": {"agree": 1, "disagree": 0}, "mean_difference": 0.065, "mean_absolute_difference_as_percent_of_the_mean_size": 6.0, "mean_absolute_difference_in_changes_between_members_as_percent_of_their_mean_size": 10.7}, "rev-vdW-DF2 against r²SCAN+rVV10": {"on_each_member's_sign": {"agree": 2, "disagree": 0}, "on_each_pair's_order": {"agree": 1, "disagree": 0}, "mean_difference": -0.055, "mean_absolute_difference_as_percent_of_the_mean_size": 5.0, "mean_absolute_difference_in_changes_between_members_as_percent_of_their_mean_size": 10.7}, "RPBE against r²SCAN+rVV10": {"on_each_member's_sign": {"agree": 2, "disagree": 0}, "on_each_pair's_order": {"agree": 0, "disagree": 0, "too_close_to_tell": 1}, "mean_difference": 0.31, "mean_absolute_difference_as_percent_of_the_mean_size": 28.4, "mean_absolute_difference_in_changes_between_members_as_percent_of_their_mean_size": 92.9}, "ωB97M-V on a cluster against r²SCAN+rVV10": {"on_each_member's_sign": {"agree": 2, "disagree": 0}, "on_each_pair's_order": {"agree": 1, "disagree": 0}, "mean_difference": 0.035, "mean_absolute_difference_as_percent_of_the_mean_size": 3.2, "mean_absolute_difference_in_changes_between_members_as_percent_of_their_mean_size": 10.7}}}, {"quantity": "the saddle's energy from the gas, in eV", "methods_and_checks": ["Plane-wave PAW DFT on slabs in VASP 6.6.1, with no zero-point terms. A learned potential proposed the structures, r²SCAN+rVV10 converged them, and any other method is a single point on those. Where 17 saddles from the same search were set against experiments, mostly for small molecules on silicon and metals, r²SCAN+rVV10's energy from the gas was off by 0.38 eV on average (70% of their mean size), and too low in 16. Against seven measured activation energies of eliminations from silanes, halodisilanes and germanes in the gas, r²SCAN+rVV10 with zero-point terms was off by 0.18 eV on average (8%), and missed our mark on the changes between like reactions (0.28 eV off, or about 100% of their mean size). On those molecules ωB97M-V (7%) and CCSD(T) (5%) met our marks. The highest step of one atom's removal didn't predict the measured activation energies of eight whole etches of Si and SiO₂, and missed our mark. Three of those, all by halogens or their atoms, had a stage for which no path to a stable product was found, and the other five were off by 0.8 eV on average (about 80%). These checks, and any counts of repeated searches, are from calculations in our DFT code, another code. The quickest 26 of 28 steps that were searched afresh in both codes had the same sort of outcome, though in one a search found only a part of the path. Their r²SCAN+rVV10 barriers and other energies differed by a mean 0.018 eV (under 2%), and by at most 0.05 eV but for two reaction energies (0.13 and 0.28 eV), whose searches probably found different products. The other 2 weren't compared. RPBE has no dispersion term, so can put a state that dispersion binds, as it does a large adsorbed molecule, far too high. The methods' agreement is therefore also counted without it. A value “on a cluster” is a hybrid's on the slab, corrected to the named method on a cluster that is cut from it, and so isn't independent of that hybrid's."], "members": [{"member": "H₂O", "note": "Its own record lists a doubt. Its saddle is very loose, or another motion's.", "r²SCAN+rVV10": 0.02, "HSE06-D3(BJ)": 0.17, "rev-vdW-DF2": 0.06, "RPBE": 1.02, "ωB97M-V on a cluster": 0.16}, {"member": "none", "note": "Its own record lists a doubt.", "r²SCAN+rVV10": 0.7, "HSE06-D3(BJ)": 0.79, "rev-vdW-DF2": 0.68, "RPBE": 1.26, "ωB97M-V on a cluster": 0.78}], "agreement": {"margin": 0.03, "all methods but RPBE and ωB97M-V on a cluster": {"on_each_member's_sign": {"agree": 1, "disagree": 0, "too_close_to_tell": 1}, "on_each_pair's_order": {"agree": 1, "disagree": 0}}, "all methods": {"on_each_member's_sign": {"agree": 1, "disagree": 0, "too_close_to_tell": 1}, "on_each_pair's_order": {"agree": 1, "disagree": 0}}, "HSE06-D3(BJ) against r²SCAN+rVV10": {"on_each_member's_sign": {"agree": 1, "disagree": 0, "too_close_to_tell": 1}, "on_each_pair's_order": {"agree": 1, "disagree": 0}, "mean_difference": 0.12, "mean_absolute_difference_as_percent_of_the_mean_size": 33.3, "mean_absolute_difference_in_changes_between_members_as_percent_of_their_mean_size": 8.8}, "rev-vdW-DF2 against r²SCAN+rVV10": {"on_each_member's_sign": {"agree": 1, "disagree": 0, "too_close_to_tell": 1}, "on_each_pair's_order": {"agree": 1, "disagree": 0}, "mean_difference": 0.01, "mean_absolute_difference_as_percent_of_the_mean_size": 8.3, "mean_absolute_difference_in_changes_between_members_as_percent_of_their_mean_size": 8.8}, "RPBE against r²SCAN+rVV10": {"on_each_member's_sign": {"agree": 1, "disagree": 0, "too_close_to_tell": 1}, "on_each_pair's_order": {"agree": 1, "disagree": 0}, "mean_difference": 0.78, "mean_absolute_difference_as_percent_of_the_mean_size": 216.7, "mean_absolute_difference_in_changes_between_members_as_percent_of_their_mean_size": 64.7}, "ωB97M-V on a cluster against r²SCAN+rVV10": {"on_each_member's_sign": {"agree": 1, "disagree": 0, "too_close_to_tell": 1}, "on_each_pair's_order": {"agree": 1, "disagree": 0}, "mean_difference": 0.11, "mean_absolute_difference_as_percent_of_the_mean_size": 30.6, "mean_absolute_difference_in_changes_between_members_as_percent_of_their_mean_size": 8.8}}}, {"quantity": "the adsorption energy, in eV", "methods_and_checks": ["Plane-wave PAW DFT on slabs in VASP 6.6.1, with no zero-point terms. A learned potential proposed the structures, r²SCAN+rVV10 converged them, and any other method is a single point on those. Where 17 saddles from the same search were set against experiments, mostly for small molecules on silicon and metals, r²SCAN+rVV10's energy from the gas was off by 0.38 eV on average (70% of their mean size), and too low in 16. Against seven measured activation energies of eliminations from silanes, halodisilanes and germanes in the gas, r²SCAN+rVV10 with zero-point terms was off by 0.18 eV on average (8%), and missed our mark on the changes between like reactions (0.28 eV off, or about 100% of their mean size). On those molecules ωB97M-V (7%) and CCSD(T) (5%) met our marks. The highest step of one atom's removal didn't predict the measured activation energies of eight whole etches of Si and SiO₂, and missed our mark. Three of those, all by halogens or their atoms, had a stage for which no path to a stable product was found, and the other five were off by 0.8 eV on average (about 80%). These checks, and any counts of repeated searches, are from calculations in our DFT code, another code. The quickest 26 of 28 steps that were searched afresh in both codes had the same sort of outcome, though in one a search found only a part of the path. Their r²SCAN+rVV10 barriers and other energies differed by a mean 0.018 eV (under 2%), and by at most 0.05 eV but for two reaction energies (0.13 and 0.28 eV), whose searches probably found different products. The other 2 weren't compared. RPBE has no dispersion term, so can put a state that dispersion binds, as it does a large adsorbed molecule, far too high. The methods' agreement is therefore also counted without it. A value “on a cluster” is a hybrid's on the slab, corrected to the named method on a cluster that is cut from it, and so isn't independent of that hybrid's."], "members": [{"member": "H₂O", "note": "Its own record lists a doubt.", "r²SCAN+rVV10": -0.94, "HSE06-D3(BJ)": -0.86, "rev-vdW-DF2": -0.86, "RPBE": -0.37, "ωB97M-V on a cluster": -0.83}, {"member": "none", "note": "Its own record lists a doubt.", "r²SCAN+rVV10": -0.53, "HSE06-D3(BJ)": -0.5, "rev-vdW-DF2": -0.48, "RPBE": -0.15, "ωB97M-V on a cluster": -0.47}], "agreement": {"margin": 0.03, "all methods but RPBE and ωB97M-V on a cluster": {"on_each_member's_sign": {"agree": 2, "disagree": 0}, "on_each_pair's_order": {"agree": 1, "disagree": 0}}, "all methods": {"on_each_member's_sign": {"agree": 2, "disagree": 0}, "on_each_pair's_order": {"agree": 1, "disagree": 0}}, "HSE06-D3(BJ) against r²SCAN+rVV10": {"on_each_member's_sign": {"agree": 2, "disagree": 0}, "on_each_pair's_order": {"agree": 1, "disagree": 0}, "mean_difference": 0.055, "mean_absolute_difference_as_percent_of_the_mean_size": 7.5, "mean_absolute_difference_in_changes_between_members_as_percent_of_their_mean_size": 12.2}, "rev-vdW-DF2 against r²SCAN+rVV10": {"on_each_member's_sign": {"agree": 2, "disagree": 0}, "on_each_pair's_order": {"agree": 1, "disagree": 0}, "mean_difference": 0.065, "mean_absolute_difference_as_percent_of_the_mean_size": 8.8, "mean_absolute_difference_in_changes_between_members_as_percent_of_their_mean_size": 7.3}, "RPBE against r²SCAN+rVV10": {"on_each_member's_sign": {"agree": 2, "disagree": 0}, "on_each_pair's_order": {"agree": 1, "disagree": 0}, "mean_difference": 0.475, "mean_absolute_difference_as_percent_of_the_mean_size": 64.6, "mean_absolute_difference_in_changes_between_members_as_percent_of_their_mean_size": 46.3}, "ωB97M-V on a cluster against r²SCAN+rVV10": {"on_each_member's_sign": {"agree": 2, "disagree": 0}, "on_each_pair's_order": {"agree": 1, "disagree": 0}, "mean_difference": 0.085, "mean_absolute_difference_as_percent_of_the_mean_size": 11.6, "mean_absolute_difference_in_changes_between_members_as_percent_of_their_mean_size": 12.2}}}, {"quantity": "the reaction energy, in eV", "methods_and_checks": ["Plane-wave PAW DFT on slabs in VASP 6.6.1, with no zero-point terms. A learned potential proposed the structures, r²SCAN+rVV10 converged them, and any other method is a single point on those. Where 17 saddles from the same search were set against experiments, mostly for small molecules on silicon and metals, r²SCAN+rVV10's energy from the gas was off by 0.38 eV on average (70% of their mean size), and too low in 16. Against seven measured activation energies of eliminations from silanes, halodisilanes and germanes in the gas, r²SCAN+rVV10 with zero-point terms was off by 0.18 eV on average (8%), and missed our mark on the changes between like reactions (0.28 eV off, or about 100% of their mean size). On those molecules ωB97M-V (7%) and CCSD(T) (5%) met our marks. The highest step of one atom's removal didn't predict the measured activation energies of eight whole etches of Si and SiO₂, and missed our mark. Three of those, all by halogens or their atoms, had a stage for which no path to a stable product was found, and the other five were off by 0.8 eV on average (about 80%). These checks, and any counts of repeated searches, are from calculations in our DFT code, another code. The quickest 26 of 28 steps that were searched afresh in both codes had the same sort of outcome, though in one a search found only a part of the path. Their r²SCAN+rVV10 barriers and other energies differed by a mean 0.018 eV (under 2%), and by at most 0.05 eV but for two reaction energies (0.13 and 0.28 eV), whose searches probably found different products. The other 2 weren't compared. RPBE has no dispersion term, so can put a state that dispersion binds, as it does a large adsorbed molecule, far too high. The methods' agreement is therefore also counted without it. A value “on a cluster” is a hybrid's on the slab, corrected to the named method on a cluster that is cut from it, and so isn't independent of that hybrid's. A relay comes back unchanged, so it can't change this energy. Any differences here only show which forms of the surface and the product each case's search found."], "members": [{"member": "H₂O", "note": "Its own record lists a doubt.", "r²SCAN+rVV10": -1.06, "HSE06-D3(BJ)": -0.92, "rev-vdW-DF2": -0.91, "RPBE": -0.38, "ωB97M-V on a cluster": -1.1}, {"member": "none", "note": "Its own record lists a doubt.", "r²SCAN+rVV10": -1.06, "HSE06-D3(BJ)": -0.94, "rev-vdW-DF2": -0.92, "RPBE": -0.37, "ωB97M-V on a cluster": -1.12}], "agreement": {"margin": 0.03, "all methods but RPBE and ωB97M-V on a cluster": {"on_each_member's_sign": {"agree": 2, "disagree": 0}, "on_each_pair's_order": {"agree": 0, "disagree": 0, "too_close_to_tell": 1}}, "all methods": {"on_each_member's_sign": {"agree": 2, "disagree": 0}, "on_each_pair's_order": {"agree": 0, "disagree": 0, "too_close_to_tell": 1}}, "HSE06-D3(BJ) against r²SCAN+rVV10": {"on_each_member's_sign": {"agree": 2, "disagree": 0}, "on_each_pair's_order": {"agree": 0, "disagree": 0, "too_close_to_tell": 1}, "mean_difference": 0.13, "mean_absolute_difference_as_percent_of_the_mean_size": 12.3, "mean_absolute_difference_in_changes_between_members_as_percent_of_their_mean_size": null}, "rev-vdW-DF2 against r²SCAN+rVV10": {"on_each_member's_sign": {"agree": 2, "disagree": 0}, "on_each_pair's_order": {"agree": 0, "disagree": 0, "too_close_to_tell": 1}, "mean_difference": 0.145, "mean_absolute_difference_as_percent_of_the_mean_size": 13.7, "mean_absolute_difference_in_changes_between_members_as_percent_of_their_mean_size": null}, "RPBE against r²SCAN+rVV10": {"on_each_member's_sign": {"agree": 2, "disagree": 0}, "on_each_pair's_order": {"agree": 0, "disagree": 0, "too_close_to_tell": 1}, "mean_difference": 0.685, "mean_absolute_difference_as_percent_of_the_mean_size": 64.6, "mean_absolute_difference_in_changes_between_members_as_percent_of_their_mean_size": null}, "ωB97M-V on a cluster against r²SCAN+rVV10": {"on_each_member's_sign": {"agree": 2, "disagree": 0}, "on_each_pair's_order": {"agree": 0, "disagree": 0, "too_close_to_tell": 1}, "mean_difference": -0.05, "mean_absolute_difference_as_percent_of_the_mean_size": 4.7, "mean_absolute_difference_in_changes_between_members_as_percent_of_their_mean_size": null}}}]}